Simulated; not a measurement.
{"formula": "LaY3(BO3)4", "space_group": "R32", "property": "relaxed structure and formation energy", "method": {"name": "r²SCAN", "program": "dft", "known_error": "On oxides and halides in our tests, it missed measured formation enthalpies by 0.07 eV per atom and volumes by 1% on average. Its competing phases and elements may have used any of our builds. Put on one zero, their energies agreed within 0.13 meV per atom in nine of ten, but about one magnetic run in fifty ended in another state."}, "notes": ["A learned potential took the relaxation's first steps, and DFT finished it. No distortion of lower symmetry was looked for, except any that an order of spins or orbitals brings, so the crystal may be unstable against one.", "The hull is built from a list of measured and predicted phases of these elements, in the same method. Most of those were relaxed by a learned potential and then loosely by DFT, which in a few left the potential's cell as it was.", "In our tests the cohesive energies of 22 transition metals missed by 0.4 eV per atom on average, and a compound carries its elements' errors in proportion.", "A label such as B1 counts that element's sites, in the structure's order.", "Our list of phases has no other structure of this formula, so none was compared.", "The gap in r²SCAN is typically 20 to 30% too narrow, by our tests."], "values": {"formation_energy_eV_per_atom": -3.323, "energy_above_hull_meV_per_atom": 45, "cohesive_energy_eV_per_atom": 7.08, "band_gap_eV": 4.78, "gap_is_direct": true, "least_direct_gap_eV": 4.78, "density_g_per_cm3": 4.19, "volume_Å3_per_atom": 12.69, "magnetic_order": "none", "dimensions_of_bonding": 3, "is_polar": false, "nearest_neighbours_Å": {"B–O": 1.37, "Y–O": 2.24, "La–O": 2.5}, "neighbours": {"La": "6 O at 2.50 Å [LaO₆ trigonal prism]", "Y": "6 O (2 at 2.24, 2 at 2.27 and 2 at 2.28 Å) [YO₆ octahedron, angles 74 to 106°]", "B1 and B2": "3 O at 1.37 to 1.38 Å", "O1 and O2": "1 B at 1.37 Å and 2 Y at 2.27 to 2.28 Å", "O3": "1 B at 1.38 Å, 1 Y at 2.24 Å and 1 La at 2.50 Å"}, "shortest_distances_of_other_pairs_Å": {"Y–Y": 3.64}, "lowest_mixture_of_other_formulas": [{"formula": "YBO3", "space_group": "Cmcm", "share_of_atoms": 0.75, "formation_energy_eV_per_atom": -3.377, "structure_is_from": "the Materials Project"}, {"formula": "LaBO3", "space_group": "Pnma", "share_of_atoms": 0.25, "formation_energy_eV_per_atom": -3.343, "structure_is_from": "the Materials Project"}], "energy_above_that_mixture_meV_per_atom": 45}, "structure": {"cell": {"a": 10.147, "c": 8.536}, "sites": [["La", "3a", 0, 0, 0], ["Y", "9d", 0.5375, 0, 0], ["B", "3b", 0, 0, 0.5], ["B", "9e", 0.4609, 0, 0.5], ["O", "9e", 0.5962, 0, 0.5], ["O", "9e", 0.8646, 0, 0.5], ["O", "18f", 0.0061, 0.2018, 0.1731]], "relaxed_in": "r²SCAN", "before_relaxation": {"source": "a calculated one from the Alexandria database", "space_group": "R32", "cell": {"a": 10.221, "c": 8.621}, "sites": [["La", "3a", 0, 0, 0], ["Y", "9d", 0.5367, 0, 0], ["B", "3b", 0, 0, 0.5], ["B", "9e", 0.462, 0, 0.5], ["O", "9e", 0.5974, 0, 0.5], ["O", "9e", 0.8647, 0, 0.5], ["O", "18f", 0.005, 0.2005, 0.1729]]}}, "notes_on_the_results": {"notes": ["Through its 6 O, La shares corners with 6 Y and 6 B. Through its 6 O, Y shares edges with 2 Y, and corners with 2 La and 6 B. Through its 3 O, B1 shares corners with 6 Y. Through its 3 O, B2 shares corners with 2 La and 4 Y.", "The formation energy is relative to double hcp La, hcp Y (ferromagnetic in r²SCAN, unlike the real metal; the moments lower that metal by about 40 meV per Y atom), α-rhombohedral B and O₂ molecules.", "No moments survive from a start with parallel spins.", "The band gap is direct, at Γ."]}, "run_times": {"relaxation_and_ground_state": ["The learned potential PET-MAD, first guess at the structure, which DFT may not use (20 atoms): 11 s on 4 vCPUs (Intel Xeon).", "r²SCAN single point, 2 runs (20 atoms): 19 s (54 k-points, spin-polarised) and 20 s (160 k-points) on 4 vCPUs (AMD EPYC).", "r²SCAN relaxation (20 atoms, 54 k-points, 5 steps): 11 s on 16 vCPUs (AMD EPYC).", "r²SCAN single point with band energies (20 atoms, 54 k-points, bands at 44 k-points): 10 s on 16 vCPUs (AMD EPYC).", "r²SCAN single point with band energies (20 atoms, 54 k-points, bands at 3 k-points): 11 s on 4 vCPUs (AMD EPYC).", "Together these used 9.7 vCPU-minutes."]}}